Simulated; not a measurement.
{"material": "amorphous Hf₅₃Al₁₉Nb₁₇Zr₁₁ oxide", "family": "optical oxide films and glasses", "design": {"base": "Hf", "second": "Al", "second_percent": 19, "third": "Nb", "third_percent": 17, "fourth": "Zr", "fourth_percent": 11}, "nominal_atomic_percent": {"Al": 6.35, "Hf": 17.73, "Nb": 5.69, "O": 66.56, "Zr": 3.68}, "method": "One cell of this glass, which learned potentials quenched from the melt and DFT then relaxed. One cell's values scatter about the glass's. Springs kept the hot anions from pairing. So fast a quench leaves more disorder than a real glass has, and the composition may really crystallise or unmix. VASP then calculated the cells in r²SCAN+rVV10 at one k-point, without spin. A cell counts as relaxed if no force is over 0.15 eV/Å. A learned potential proposes how the ions follow a strain or a field, and directions in which it slides are pinned. That can leave one cell's modulus a fifth too high. The moduli are Voigt's averages, an upper bound. Neighbours are counted within 1.32 times the cation's usual distance to its three nearest anions, and their means are over the cations. The mean bond length averages each kind of bond's median. The formation energy is from the elements' crystals and molecules, whose runs had their own cutoff and k-meshes, with no correction. The electrons' responses are plain r²SCAN's. The spectrum is of independent electrons on a finer mesh, with the empty bands raised by HSE06's shift. Tauc's line is fitted where α is 30,000 to 200,000 per cm, and no gap is given where it ends well below the cells' lowest transitions. The index is at 633 nm, from ε∞ in a finite field, with that spectrum's dispersion.", "check_against_measurements": {"summary": "Against measurements on dense films and bulk glasses of oxides and oxynitrides, this method's mean error, and its root-mean-square error in a change, were: density 1% low and 5% (45 cases); Young's modulus 18% low and 21% (29 cases); index 1% high and 3% (34 cases); dielectric constant κ 3% low and 37% (76 cases); Tauc gap 13% low and 23% (31 cases, and 1 with no value). Over amorphous materials of all sorts, they were 1% high and 2% for 50 bond lengths, and 1% high and 13% for 53 coordination numbers. No formation energy or thermal conductivity was compared.", "properties": {"density": {"bar": "met", "least_change_taken_as_resolved": "12%"}, "Young's modulus": {"bar": "missed, with an error in a change of 21% (23% among films), against a bar of 11% and 64% for predicting no change", "least_change_taken_as_resolved": "26%"}, "refractive index": {"bar": "missed, with an error in a change of 4.1% among films, against a bar of 3.5% and 19% for predicting no change", "least_change_taken_as_resolved": "7%"}, "dielectric constant κ": {"bar": "missed, with an error in a change of 37% (45% among films), against a bar of 15% and 90% for predicting no change", "least_change_taken_as_resolved": "57%"}, "Tauc gap": {"bar": "missed, with an error in a change of 23%, against a bar of 9% and 39% for predicting no change", "least_change_taken_as_resolved": "26%"}, "mean bond length": {"bar": "missed, with an error in a change of 2.7% among films, against a bar of 2% and 22% for predicting no change", "least_change_taken_as_resolved": "4%"}, "mean coordination number": {"bar": "missed, with an error in a change of 13% (15% among films), against a bar of 10% and 69% for predicting no change", "least_change_taken_as_resolved": "17%"}}}, "atoms_in_the_cell": {"Al": 6, "Hf": 18, "Nb": 6, "O": 68, "Zr": 4}, "density_g_per_cm3": 7.407, "youngs_modulus_gpa": 150.076, "mean_coordination": 6.294, "mean_bond_length_angstrom": 2.06, "formation_energy_ev_per_atom": -3.485, "static_dielectric_constant": 22.222, "refractive_index": 2.114, "tauc_gap_ev": 4.212, "bulk_modulus_gpa": 126.574, "shear_modulus_gpa": 57.616, "electronic_dielectric_constant": 4.316, "hse06_gap_between_levels_at_gamma_ev": 4.55, "failures": [], "structure_from_the_learned_potential": {"cubic_cell_side_angstrom": 10.671, "positions_angstrom": {"Al": [[7.22, 8.65, 8.337], [8.945, 5.722, 7.763], [7.44, 4.853, 10.607], [3.049, 3.564, 4.184], [6.463, 8.198, 0.812], [5.888, 1.896, 4.039]], "Hf": [[2.263, 1.563, 10.182], [10.173, 0.096, 7.933], [6.913, 2.777, 8.731], [4.908, 6.109, 2.903], [4.143, 1.76, 7.117], [3.953, 4.633, 9.057], [1.23, 7.106, 2.944], [8.576, 6.656, 3.129], [9.236, 7.498, 0.047], [1.156, 3.241, 6.713], [2.54, 9.549, 8.153], [1.003, 6.173, 8.336], [1.894, 4.403, 1.029], [5.235, 2.726, 1.127], [4.464, 9.598, 5.299], [3.159, 7.489, 0.091], [3.5, 6.523, 5.888], [10.041, 1.085, 4.576]], "Nb": [[7.921, 3.629, 5.299], [9.566, 2.145, 0.36], [7.425, 10.442, 2.541], [10.56, 4.075, 3.514], [6.722, 7.108, 5.766], [5.207, 10.62, 9.916]], "O": [[9.886, 6.279, 9.37], [2.685, 5.369, 7.396], [2.444, 2.81, 8.313], [6.031, 0.95, 7.946], [9.239, 10.396, 3.188], [1.901, 7.22, 4.898], [6.367, 9.028, 6.374], [5.654, 9.23, 8.86], [0.256, 1.467, 6.685], [6.212, 1.619, 10.318], [7.798, 1.481, 4.567], [7.696, 8.489, 2.065], [1.336, 4.209, 4.823], [5.444, 4.462, 2.076], [5.455, 6.103, 6.606], [10.117, 2.482, 2.662], [6.135, 9.967, 0.86], [6.709, 6.292, 3.914], [8.25, 3.397, 0.577], [5.367, 0.95, 5.503], [7.441, 8.021, 10.013], [1.9, 7.834, 9.063], [10.618, 4.456, 7.692], [7.813, 2.443, 6.895], [2.052, 5.504, 10.021], [1.229, 0.942, 4.044], [7.786, 7.22, 7.506], [1.345, 0.555, 1.195], [10.347, 6.822, 6.929], [3.869, 1.106, 0.849], [3.217, 0.036, 6.529], [5.881, 4.082, 10.232], [9.334, 10.32, 5.879], [3.812, 5.155, 4.327], [2.106, 3.239, 2.658], [3.591, 10.024, 3.602], [1.182, 0.261, 9.091], [8.635, 4.544, 3.552], [4.824, 7.645, 4.621], [3.082, 2.796, 5.781], [6.466, 1.536, 2.351], [3.575, 9.378, 10.159], [3.703, 0.756, 8.9], [2.874, 6.077, 1.919], [0.74, 2.909, 0.085], [6.2, 3.505, 4.723], [5.173, 3.436, 7.871], [8.239, 10.07, 8.076], [3.464, 3.414, 0.046], [10.038, 7.567, 1.89], [7.858, 6.129, 1.053], [3.566, 8.319, 6.819], [4.237, 2.293, 3.346], [9.867, 3.078, 5.184], [4.983, 7.471, 1.35], [8.974, 0.54, 1.002], [1.738, 8.368, 1.387], [0.71, 9.312, 7.12], [7.917, 4.65, 8.873], [9.263, 1.733, 9.231], [0.31, 5.197, 1.956], [4.442, 6.402, 9.601], [0.524, 8.913, 3.661], [6.418, 9.978, 3.957], [8.062, 5.247, 6.186], [8.499, 7.826, 4.848], [10.35, 6.299, 4.105], [10.118, 9.215, 10.467]], "Zr": [[2.745, 0.878, 2.767], [10.47, 8.213, 5.485], [0.046, 9.726, 1.661], [7.291, 0.307, 6.315]]}}, "structure_relaxed_by_dft": {"cubic_cell_side_angstrom": 10.648, "positions_angstrom": {"Al": [[7.188, 8.615, 8.313], [8.95, 5.697, 7.741], [7.416, 4.85, 10.587], [3.045, 3.565, 4.175], [6.426, 8.214, 0.788], [5.866, 1.887, 4.029]], "Hf": [[2.254, 1.566, 10.159], [10.143, 0.107, 7.949], [6.941, 2.768, 8.716], [4.897, 6.112, 2.893], [4.139, 1.77, 7.103], [3.964, 4.619, 9.026], [1.224, 7.091, 2.931], [8.546, 6.61, 3.119], [9.219, 7.476, 0.055], [1.155, 3.243, 6.701], [2.539, 9.536, 8.129], [1.008, 6.163, 8.316], [1.896, 4.401, 1.016], [5.233, 2.729, 1.119], [4.467, 9.574, 5.289], [3.145, 7.482, 0.08], [3.496, 6.503, 5.872], [10.01, 1.078, 4.582]], "Nb": [[7.905, 3.618, 5.258], [9.539, 2.148, 0.417], [7.403, 10.404, 2.55], [10.564, 4.08, 3.501], [6.715, 7.073, 5.761], [5.199, 10.617, 9.87]], "O": [[9.886, 6.263, 9.356], [2.669, 5.339, 7.357], [2.448, 2.821, 8.296], [6.018, 0.921, 7.957], [9.215, 10.362, 3.193], [1.893, 7.2, 4.881], [6.354, 8.992, 6.394], [5.628, 9.178, 8.865], [0.24, 1.47, 6.677], [6.196, 1.636, 10.292], [7.796, 1.493, 4.544], [7.638, 8.449, 2.07], [1.344, 4.222, 4.814], [5.449, 4.468, 2.062], [5.439, 6.062, 6.594], [10.08, 2.492, 2.602], [6.137, 9.97, 0.849], [6.694, 6.243, 3.918], [8.175, 3.361, 0.569], [5.365, 0.961, 5.502], [7.42, 7.97, 9.992], [1.899, 7.82, 9.031], [10.572, 4.452, 7.662], [7.807, 2.409, 6.876], [2.055, 5.496, 9.989], [1.213, 0.944, 4.024], [7.779, 7.188, 7.494], [1.32, 0.57, 1.184], [10.331, 6.819, 6.912], [3.862, 1.105, 0.845], [3.221, 0.038, 6.515], [5.86, 4.093, 10.197], [9.307, 10.285, 5.875], [3.813, 5.148, 4.31], [2.073, 3.24, 2.664], [3.6, 10.025, 3.588], [1.186, 0.268, 9.065], [8.603, 4.502, 3.533], [4.828, 7.63, 4.605], [3.062, 2.778, 5.757], [6.434, 1.514, 2.353], [3.549, 9.378, 10.135], [3.689, 0.776, 8.878], [2.867, 6.067, 1.919], [0.736, 2.917, 0.081], [6.172, 3.491, 4.72], [5.184, 3.409, 7.856], [8.215, 10.035, 8.071], [3.463, 3.408, 0.053], [9.999, 7.571, 1.907], [7.893, 6.087, 1.071], [3.569, 8.294, 6.798], [4.219, 2.305, 3.34], [9.865, 3.077, 5.159], [4.961, 7.467, 1.329], [8.923, 0.532, 1.021], [1.717, 8.344, 1.366], [0.713, 9.304, 7.103], [7.913, 4.644, 8.858], [9.25, 1.723, 9.242], [0.296, 5.197, 1.914], [4.426, 6.405, 9.554], [0.53, 8.898, 3.655], [6.409, 9.956, 3.998], [8.055, 5.225, 6.175], [8.488, 7.789, 4.838], [10.332, 6.228, 4.076], [10.084, 9.207, 10.435]], "Zr": [[2.736, 0.894, 2.752], [10.456, 8.223, 5.487], [0.035, 9.707, 1.662], [7.281, 0.301, 6.308]]}}, "run_times": ["melt and quench on the learned potential PET-MAD-S 1.6 (with VASP's single points, to correct its pressure), 6 runs (99 to 102 atoms): 5,759 to 7,517 s each on 4 vCPUs (AMD EPYC).", "r²SCAN+rVV10 relaxation in VASP, 6 runs (99 to 102 atoms): 365 to 581 s each on 16 vCPUs (AMD EPYC, Intel Xeon).", "r²SCAN response to a field in VASP, 4 runs (99 to 102 atoms): 1,150 to 2,118 s each on 16 vCPUs (AMD EPYC, Intel Xeon).", "r²SCAN+rVV10 force constants in VASP, 4 runs (99 to 102 atoms): 498 to 808 s each on 16 vCPUs (AMD EPYC, Intel Xeon).", "r²SCAN+rVV10 elastic constants in VASP, 6 runs (99 to 102 atoms): 853 to 1,194 s each on 16 vCPUs (AMD EPYC, Intel Xeon).", "HSE06 levels in VASP, 4 runs (99 to 102 atoms): 203 to 302 s each on 16 vCPUs (AMD EPYC, Intel Xeon).", "r²SCAN optical spectrum in VASP, 4 runs (99 to 102 atoms): 510 to 1,114 s each on 16 vCPUs (AMD EPYC, Intel Xeon)."]}